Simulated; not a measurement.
{"formula": "NiPS3", "space_group": "C2/m", "property": "the gap in a hybrid made for molecules, with unscreened exchange at long range", "method": {"name": "a long-range corrected hybrid, starting from the crystal as relaxed in r²SCAN+rVV10", "program": "dft", "settings": {"hybrid": "CAM-B3LYP"}, "run_in": "CAM-B3LYP", "as_run": ["The DFT code calculated the crystal as relaxed in r²SCAN+rVV10, with no atom moved and in its magnetic order, in CAM-B3LYP, which has 19% exact exchange at short range and 65% at long range, with parameters fitted to molecules."], "in_general": "CAM-B3LYP (Yanai et al., 2004) and LC-ωPBE (Vydrov and Scuseria, 2006) lack a crystal's screening. Spin–orbit coupling and zero-point motion are left out. Allowing for those, in our tests CAM-B3LYP's gaps were 1 to 3 eV too wide in semiconductors and main-group oxides, and LC-ωPBE's 4 to 5, reaching 5 and 7 with partly filled d shells. CAM-B3LYP was within about 1 eV in alkali halides and alkaline-earth fluorides. The DFT code gives the levels and the moments. Our own scripts find the band edges, taking levels between the k-mesh's points from a like hybrid of shorter range."}, "notes": ["The DFT code calculated the crystal as relaxed in r²SCAN+rVV10, with no atom moved and in its magnetic order, in CAM-B3LYP, which has 19% exact exchange at short range and 65% at long range, with parameters fitted to molecules."], "values": {"band_gap_by_CAM-B3LYP_in_eV": 5.82}, "structure": {"cell": {"a": 5.806, "b": 10.053, "c": 6.628, "beta": 106.88}, "sites": [["Ni", "4g", 0, 0.1666, 0], ["P", "4i", 0.4424, 0, 0.8295], ["S", "4i", 0.2384, 0, 0.241], ["S", "8j", 0.2516, 0.3287, 0.2403]], "relaxed_in": "r²SCAN+rVV10", "starting_structure": "a calculated one from the Materials Project"}, "notes_on_the_results": {"notes": ["Band gap (CAM-B3LYP): 5.82 eV, indirect. The least direct gap is 5.88 eV. That is in the zone of the magnetic cell, which is twice as large as the crystal's primitive cell and folds its bands. r²SCAN+rVV10's own gap is 1.54 eV, and its least direct gap is 1.64 eV.", "Moments in CAM-B3LYP: Ni 1.54 (1.39 before) μB, with a net moment of 0.00 μB per formula unit."]}, "run_times": {"this_calculation": ["CAM-B3LYP single point (20 atoms, 18 k-points, spin-polarised): 5.3 min on 16 vCPUs (AMD EPYC).", "The DFT code, double-range-separated hybrid single point with band energies (20 atoms, 18 k-points, bands at 12 k-points, spin-polarised): 12 min on 16 vCPUs (Intel Xeon).", "Together these used 4.6 vCPU-hours."]}}